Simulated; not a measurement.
{"formula": "Sr2Ca2Au3", "space_group": "R-3m", "property": "Bader charges", "method": {"name": "r²SCAN, with Bader's analysis of the density", "program": "our DFT code", "known_error": "In our tests on over 100 crystals, our DFT code's and VASP's mean charges of an element differed by 0.01 e in the median, and by about 0.3 e at most, in perchlorates, where our DFT code's match a calculation with all the electrons."}, "notes": ["Sites are numbered by element in the order of the structure's list, and are given only where an element's atoms differ by 0.05 e or more.", "A Bader charge is not an oxidation state: in a salt it's usually smaller, and in an alloy it also counts how the atoms share the space.", "Our own script averages the atoms' charges, and gives any maximum of the density on a bond between two like atoms of a non-metal or metalloid to those atoms.", "Electrons between the atoms, as in an electride, count as an atom's unless the density has a maximum there.", "The values leave out spin–orbit coupling."], "structure": {"cell": {"a": 5.167, "c": 26.395}, "sites": [["Sr", "6c", 0, 0, 0.1225], ["Ca", "6c", 0, 0, 0.3704], ["Au", "3a", 0, 0, 0], ["Au", "6c", 0, 0, 0.2527]], "relaxed_in": "r²SCAN", "starting_structure": "a calculated one from the Alexandria database"}, "values": {"mean_charges_e": {"Sr": 1.27, "Ca": 1.35, "Au": -1.75}, "charges_of_unlike_sites_e": {"Au1": -1.5, "Au2": -1.87}, "mean_basin_volumes_Å3": {"Sr": 23.1, "Ca": 15.3, "Au": 42.2}}, "ground_state": {"method": "r²SCAN", "program": "our DFT code", "energy_above_hull_meV_per_atom": 81, "magnetic_order": "none"}, "run_times": {"this_property": ["Our DFT code, r²SCAN single point with Bader charges (7 atoms, 500 k-points): 19 s on 4 vCPUs (Intel Xeon)."]}}